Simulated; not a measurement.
{"formula": "NaZnSb", "space_group": "P4/nmm", "property": "electron–phonon coupling and superconductivity", "method": {"name": "An attempt at harmonic phonons and their coupling to the electrons by linear response in r²SCAN, without spin–orbit coupling, and then at the isotropic Eliashberg equations, with an assumed μ* of 0.13, the conventional value (arXiv:cond-mat/9604124), which we take at the phonons' root mean square energy", "program": "dft"}, "notes": ["The DFT code relaxed the crystal again in r²SCAN, where its volume is the same. Linear response gave its harmonic phonons and their coupling to the electrons, on a mesh that stands for a supercell 12 Å wide. The electrons' smearing of 0.4 eV, with which the phonons were calculated, can hide a weak charge-density wave. For the sums over the Fermi surface, the phonons and their coupling were interpolated onto a much denser mesh.", "The remaining notes are on the crystal's structure and ground state.", "A real form can lie above another if it is made at high pressure or temperature. DFT can also misrank two forms, as r²SCAN puts rutile above anatase, and hcp Co above bcc."], "caution": "Some of these results are doubtful; see the notes after them.", "structure": {"origin_choice": 2, "cell": {"a": 4.42, "c": 7.443}, "sites": [["Na", "2c", 0.25, 0.25, 0.3434], ["Zn", "2a", 0.75, 0.25, 0], ["Sb", "2c", 0.25, 0.25, 0.7778]], "relaxed_in": "r²SCAN", "starting_structure": "a measured one from the Crystallography Open Database"}, "values": {"electron_phonon_coupling_lambda": null, "superconducting_temperature_K": null}, "ground_state": {"method": "r²SCAN", "program": "dft", "energy_above_hull_meV_per_atom": 9, "magnetic_order": "none"}, "notes_on_the_results": {"notes": ["No value is given. It is a semimetal or a poor metal, with a plasma energy of 1.3 eV in r²SCAN, whose few carriers depend too much on the functional and the mesh.", "The run's numbers follow all the same. They may be far off.", "Coupling: λ = 1.00, with 0.10 states per eV per atom at r²SCAN's Fermi level. The phonons that couple have a logarithmic mean of 3.1 meV and a root mean square of 6.1 meV, so λ⟨ω²⟩ = 37 meV². That product goes inversely as the mass of the atoms that move, so it weighs light atoms most, and compares the strength of scattering only between crystals of like masses. The highest phonon is 24.7 meV.", "Phonons under 3.2 meV give half of λ. Phonons this soft may be real, or too soft. In our test, r²SCAN gave Cd such phonons, and over twice its measured λ. By wavevector, the 2% of the zone that couples most strongly gives half. The three lowest of the 18 branches give 77%. By the atoms that move, Na gives 0.11, Zn gives 0.25 and Sb gives 0.65.", "Transition: the isotropic Eliashberg equations give 2.0 K with an assumed repulsion of μ* = 0.13 at the phonons' root mean square energy, 2.4 K with 0.10 and 1.6 K with 0.16. McMillan's formula gives 2.1 K, and Allen and Dynes's 2.3 K.", "The anisotropic equations, which let the gap vary over the Fermi surface as it can in a clean crystal, and follow the density of states away from the Fermi level, give 2.7 K. At a quarter of that temperature, the middle 90% of the states at the Fermi level have gaps of 0.22 to 0.61 meV, a spread of 103% of their mean.", "The coupling makes the electrons 1 + λ = 2.00 times as heavy, and with that their heat capacity over the temperature is γ = 1.35 mJ/(mol K²) per formula unit. The bands alone give a plasma energy of E = 1.3 eV and a Fermi speed of v = 0.39 × 10⁶ m/s, in the mean over directions. Without defects, the London penetration depth is then ħc√(1 + λ)/E = 222 nm. Mitrović's fit gives a superconducting gap of Δ = 0.333 meV for the isotropic transition, and so a coherence length of ħv/(πΔ(1 + λ)) = 124 nm.", "With an eighth of the points on the mesh for the Fermi surface, λ comes out 9% lower, and the transition 0.3 K lower. That is usually mostly the coarser mesh's own error, and no error bar. The full mesh's density of states is within 3% of the converged one. The phonons' own mesh wasn't refined. At q = (0, 0, 0.5), q = (0.5, 0, 0.5) and q = (0.5, 0.5, 0.5) in the reciprocal axes of the cell that is given, where a distortion would double the primitive cell, the phonons are merely interpolated, so an instability there could be missed. Plainly interpolated, some phonons would be imaginary, and only their correction on a finer mesh of k-points makes them real, so λ is rougher than usual.", "The remaining notes are on the crystal's structure and ground state.", "The crystal lies 9 meV per atom above another structure of this formula, one built by analogy with a form of NaCdSb, in space group Pnma."], "on_the_method": {"known_error": "In our tests on 39 superconductors it gave 0.3 to 5.5 times the measured transition temperature, and typically 1.3 times, on 20 its λ was typically 1.5 times the value inferred from experiment, and a few metals that hardly superconduct, or don't, got transitions of up to 12 K. Those runs had passed the checks that this one failed."}}, "run_times": {"this_property": ["r²SCAN single point, 2 runs (6 atoms): 5 s (75 k-points) and 14 s (640 k-points) on 4 vCPUs (Intel Xeon).", "r²SCAN relaxation (6 atoms, 294 k-points, 2 steps): 14 s on 4 vCPUs (Intel Xeon).", "r²SCAN DFPT electron–phonon coupling with its ground state, Boltzmann resistivity and Eliashberg equations (6 atoms, 216 k-points, 8-point q-mesh, 8,000-point fine k- and q-mesh): 2.2 h on 32 vCPUs (Intel Xeon).", "Together these used 70 vCPU-hours."]}}